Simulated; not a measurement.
{"formula": "NaTcBr5", "space_group": "C2/c", "property": "effective masses", "method": {"name": "r²SCAN+rVV10 without spin–orbit coupling or phonons, as the bare bands' conductivity masses, averaged over each edge's carriers at 300 K", "program": "The DFT code and BoltzTraP2 26.3.1", "known_error": "We have no test on magnets, whose masses depend strongly on the functional."}, "notes": ["A carrier's mass is the harmonic mean over directions.", "The distance to the next band is the least at one k-point, among the states within 0.1 eV of the edge.", "The moments are held in their order, which a real crystal may have lost at 300 K. Another order, even of nearly the same energy, can halve or double a heavy mass.", "Values are capped at 50 mₑ. A heavier mass is only rough, and the interpolation's noise can make it far too light.", "The remaining notes are on the crystal's structure and ground state.", "Without a U, the gap in r²SCAN+rVV10 of a compound with moments on an open d shell can be several times too narrow.", "r²SCAN+rVV10 can choose the wrong magnetic order, or give one to a crystal that really has none."], "caution": "Some of these results are doubtful; see the notes after them.", "values": {"electron_mass_mₑ": 1.5, "electron_masses_by_direction_mₑ": {"along c": 0.52, "normal to the bc plane": 23, "along b": "over 50"}, "electron_density_of_states_mass_mₑ": 4.9, "effective_density_of_conduction_states_at_300_K_per_cm3": 2.8e+20, "distance_to_the_next_conduction_band_of_its_spin_eV": 0.0, "hole_mass_mₑ": 1.5, "hole_masses_by_direction_mₑ": {"along [10−1]": 0.91, "along b": 1.2, "at 8° from [101]": 8.1}, "hole_density_of_states_mass_mₑ": 2.3, "effective_density_of_valence_states_at_300_K_per_cm3": 8.5e+19, "distance_to_the_next_valence_band_of_its_spin_eV": 0.18}, "structure": {"cell": {"a": 7.815, "b": 11.647, "c": 9.187, "beta": 107.39}, "sites": [["Na", "4e", 0, 0.4086, 0.25], ["Tc", "4a", 0, 0, 0], ["Br", "4e", 0, 0.0989, 0.25], ["Br", "8f", 0.1368, 0.1801, 0.626], ["Br", "8f", 0.1945, 0.4164, 0.9658]], "relaxed_in": "r²SCAN+rVV10", "starting_structure": "a calculated one from the Alexandria database"}, "ground_state": {"method": "r²SCAN+rVV10", "program": "dft", "energy_above_hull_meV_per_atom": 40, "magnetic_order": "antiferromagnetic"}, "notes_on_the_results": {"notes": ["Electrons: 0.52 mₑ along c, 23.1 normal to the bc plane and 60 along b, with a harmonic mean of 1.52. Their density-of-states mass, with all bands and valleys, is 4.94 mₑ. At the edge's own wavevector, the next band of its spin lies 0.01 eV higher. Among the states within 0.1 eV of the edge, that vertical distance falls to zero.", "The gap of these bands, 1.04 eV, is well under HSE06's, 1.74, so their edges may be other states than the real ones, or have other shapes.", "The magnetic cell is twice as large as the crystal's primitive cell. That folds the bands, so the next band can be the same one, brought from another wavevector.", "The remaining notes are on the crystal's structure and ground state.", "The crystal's relaxation moved far from the starting structure.", "The crystal's strongest bonds, judged by their lengths, formed layers before its relaxation, and now form a three-dimensional network."]}, "run_times": {"this_property": ["r²SCAN+rVV10 single point with band energies, 9 runs (28 atoms, 48 k-points, spin-polarised): from 27 s (bands at 1 k-point) to 3.9 min (bands at 160 k-points) on 16 vCPUs, summing to 23 min.", "BoltzTraP2, band interpolation and Boltzmann transport (28 atoms, 24 bands, 497 irreducible k-points): 13 s on 4 vCPUs (Intel Xeon).", "Together these used 6.2 vCPU-hours."]}}